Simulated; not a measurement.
{"formula": "Sr6Ni2RuO12", "space_group": "C2/m", "property": "band gap", "method": {"name": "HSE06, without phonons or spin–orbit coupling", "program": "dft", "known_error": "In our tests HSE06 and r²SCAN disagreed on which magnets are half-metals, as on Co₂MnSi and Co₂FeSi, and we have no test of one spin's gap against measurement."}, "notes": ["HSE06 exaggerates a metal's splitting of the spins, and can make a half-metal of one that really has no such gap, or no moments.", "The calculation keeps the crystal's symmetry, so it could miss a gap that needs orbitals or charges to order, or atoms to pair.", "Spin–orbit coupling, which is left out, can open a gap in a partly filled 4d or 5d shell.", "An atomic sphere holds only a third to three quarters of a 4d or 5d ion's spin.", "The remaining notes are on the crystal's structure and ground state.", "r²SCAN+U can choose the wrong magnetic order, or give one to a crystal that really has none."], "caution": "The crystal's structure or ground state is in some doubt; see the notes after the results.", "values": {"band_gap_eV": 0.0, "gap_of_one_spin_eV": 2.85, "sizes_of_the_largest_moments_within_atomic_spheres_μB": {"Ru": 1.6, "Ni": 0.88, "O": 0.18}}, "structure": {"cell": {"a": 16.412, "b": 5.445, "c": 6.787, "beta": 113.7}, "sites": [["Sr", "4i", 0.1246, 0, 0.7183], ["Sr", "4i", 0.2189, 0, 0.2855], ["Sr", "4i", 0.4515, 0, 0.7078], ["Ni", "4i", 0.3324, 0, 0.9997], ["Ru", "2a", 0, 0, 0], ["O", "4e", 0.25, 0.25, 0], ["O", "4i", 0.0537, 0, 0.3189], ["O", "4i", 0.2818, 0, 0.6859], ["O", "4i", 0.3859, 0, 0.3141], ["O", "8j", 0.0815, 0.248, 0.9995]], "relaxed_in": "r²SCAN+U (U = 2.4 eV on Ni)", "starting_structure": "a guess, made by putting other elements into another crystal's structure, and relaxing or resizing it with learned potentials"}, "ground_state": {"method": "r²SCAN+U", "program": "dft", "energy_above_hull_meV_per_atom": 1, "band_gap_eV": 0.0, "magnetic_order": "ferromagnetic", "kind_of_order_is_decided_in_this_method": false}, "notes_on_the_results": {"notes": ["The bands touch, cross or nearly do, so any gap is under 0.05 eV.", "The band edges aren't followed once the gap has closed, so how far the bands overlap or have crossed is unknown.", "It is a half-metal in HSE06: the minority spin has a gap of 2.85 eV, with the Fermi level about 0.6 eV above the gap's lower edge.", "In r²SCAN+U it is a half-metal too.", "The remaining notes are on the crystal's structure and ground state.", "The magnetic order is undecided, since the lowest states are too close to rank with confidence.", "The crystal comes out as a metal with its U, which suits insulators: a U favours moments, and an order of charges or orbitals that would open a gap can be missed.", "The ground state leaves out spin–orbit coupling, which is strong on Ru, and can change or remove the moments, and with them the order and any gap."]}, "run_times": {"this_property": ["HSE06 single point with band energies, with its SCF unconverged, 3 runs (21 atoms, 60 k-points, spin-polarised): from 2.6 min (bands at 15 k-points) to 2.8 min (bands at 13 k-points) on 16 vCPUs (AMD EPYC), summing to 8.0 min.", "HSE06 single point with band energies, 4 runs (21 atoms, 60 k-points, spin-polarised): from 16 min (bands at 7 k-points) to 24 min (bands at 13 k-points) on 16 vCPUs (AMD EPYC), summing to 78 min.", "PBEsol+U single point, 6 runs (21 atoms, 9 k-points, spin-polarised): 10 to 16 s each on 4 vCPUs (AMD EPYC), summing to 82 s.", "PBEsol+U search for the lowest filling of the orbitals (21 atoms, 9 k-points, spin-polarised, light settings): 1.9 min on 4 vCPUs (AMD EPYC).", "Together these used 23 vCPU-hours."]}}